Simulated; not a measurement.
{"formula": "LiEuTbS3", "space_group": "C2/m", "property": "magnetic ground state among collinear orders", "method": {"name": "r²SCAN", "program": "our DFT code", "known_error": "On compounds whose moments are Eu's in our tests, it told rightly whether a magnet has a net moment or is an antiferromagnet in 40 of 65, gave a net moment to 25 of the 51 antiferromagnets, and gave moments to all 6 that have no magnetic order. Its competing phases and elements may have used any of our builds. Put on one zero, their energies agreed within 0.13 meV per atom in nine of ten, but about one magnetic run in fifty ended in another state."}, "notes": ["The moments are spins alone, and a site's is that within a sphere whose radius is about 0.4 of its atom's shortest bond.", "A label such as S1 counts that element's sites, in the structure's order.", "Tb is calculated as trivalent, with its 4f electrons held in the core, so their moment and levels are left out. Its PAW file is pslibrary's, regenerated with an added f projector that was set by agreement with VASP.", "r²SCAN can make the volume of a compound of divalent Eu 5% too small.", "r²SCAN can choose the wrong magnetic order in a metal."], "caution": "Some of these results are doubtful; see the notes after them.", "structure": {"cell": {"a": 16.884, "b": 3.926, "c": 8.204, "beta": 104.26}, "sites": [["Li", "4i", -0.0007, 0, 0.6982], ["Eu", "4i", 0.366, 0, 0.9338], ["Tb", "4i", 0.3337, 0, 0.4086], ["S", "2a", 0, 0, 0], ["S", "2d", 0, 0.5, 0.5], ["S", "4i", 0.1663, 0, 0.3541], ["S", "4i", 0.1758, 0, 0.824]], "relaxed_in": "r²SCAN", "starting_structure": "a calculated one from the Open Quantum Materials Database"}, "values": {"magnetic_order_without_the_4f_moments_of_Tb": "antiferromagnetic", "kind_of_order_is_decided_in_this_method": false, "net_moment_without_the_4f_moments_of_Tb_μB_per_formula_unit": 0.0, "site_moments_without_the_4f_moments_of_Tb_μB": {"Eu": [6.78, -6.78], "S1": [0.05, -0.05]}, "list_of_orders": [{"order": "the ground state's order (spins opposed in none of the Eu–Eu pairs at 4.39 Å, none at 4.74 Å, none at 5.89 Å and all at 7.49 Å)", "energy_meV_per_magnetic_atom": -2.6}, {"order": "spins opposed in none of the Eu–Eu pairs at 4.39 Å, all at 4.74 Å, none at 5.89 Å and none at 7.49 Å", "energy_meV_per_magnetic_atom": -1.8}, {"order": "spins opposed in none of the Eu–Eu pairs at 4.39 Å, all at 4.74 Å, none at 5.89 Å and all at 7.49 Å", "energy_meV_per_magnetic_atom": -1.7}, {"order": "spins opposed in all of the Eu–Eu pairs at 4.39 Å, none at 4.74 Å, all at 5.89 Å and all at 7.49 Å", "energy_meV_per_magnetic_atom": -0.6}, {"order": "parallel spins", "energy_meV_per_magnetic_atom": 0}]}, "ground_state": {"method": "r²SCAN", "program": "our DFT code", "energy_above_hull_meV_per_atom": 1}, "notes_on_the_results": {"notes": ["By their coarse meshes of k-points, the list's energies can be several meV off.", "The magnetic order is undecided, since the lowest states are too close to rank with confidence. One of them has a net moment of 7.0 μB per formula unit, and the values are for another. Spins are parallel out to 7.30 Å, and opposed in all of the Eu–Eu pairs at 7.49 Å and in none at 7.85 Å. The spins form (001) layers 1.1 to 6.9 Å apart, two up and two down. The pairs that S bridges at over 140° are Eu–S–Eu at 5.89 Å (180°), all parallel.", "This is the lowest state found from ten collinear starts. The list's distances and energies, per Eu, are from rougher runs with fewer k-points, on the structure relaxed from parallel spins. With the full k-points, and relaxed only where that promised a gain, this state lies 2.3 meV per Eu below parallel spins. Relaxing this order promised next to no gain, so its structure is the one to which the parallel start relaxed. The list leaves out further states, from −0.3 up.", "r²SCAN puts europium's filled 4f states too high, which often closes a gap. In that functional the crystal's electrons nearly fill whole bands, so the real one may well be a semiconductor."]}}